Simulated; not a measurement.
{"formula": "PNF2", "space_group": "Cmc2_1", "property": "Raman spectrum", "method": {"name": "harmonic modes at Γ, from force constants by displacements in r²SCAN+rVV10, and Born charges and Raman tensors by perturbation theory in r²SCAN, with Placzek's formula for a powder's areas at 532 nm and 300 K, off resonance", "program": "The DFT code, with our own scripts for the modes, their symmetries and their areas", "known_error": "In our tests on 40 insulators, half of 110 measured Raman lines were met within 1.4%, and nine in ten within 7%; the line of largest area was the one that is measured strongest in 8 of 10 crystals (whose spectra we took from memory), and no efficiency was set against a measured one."}, "notes": ["Strongest means of largest area. Widths aren't calculated, and a narrow line may stand taller.", "Stability away from Γ wasn't calculated.", "The remaining notes are on the crystal's structure and ground state.", "The gap of a halide in r²SCAN+rVV10 is typically 25 to 35% too narrow, by our tests."], "values": {"lines_allowed_by_symmetry": 21, "strongest_line_cm-1": 624, "strongest_line_percent_of_area": 40, "strongest_line_efficiency_1e-9_per_cm_per_sr": 53, "total_efficiency_1e-9_per_cm_per_sr": 130, "lines": [{"frequency_cm-1": 53, "symmetry": "A2", "area_percent_of_strongest": 14, "kinetic_energy_and_motion": "F 88%"}, {"frequency_cm-1": 98, "symmetry": "B1", "area_percent_of_strongest": "<1", "kinetic_energy_and_motion": "F 76%, N 20%"}, {"frequency_cm-1": 109, "symmetry": "A2", "area_percent_of_strongest": 3, "kinetic_energy_and_motion": "F 70%, N 29%"}, {"frequency_cm-1": 183, "symmetry": "A1", "area_percent_of_strongest": 9, "kinetic_energy_and_motion": "F 63%, N 21%, P 16%"}, {"frequency_cm-1": 242, "symmetry": "B1", "area_percent_of_strongest": 7, "kinetic_energy_and_motion": "F 100%"}, {"frequency_cm-1": 262, "symmetry": "B2", "area_percent_of_strongest": 19, "kinetic_energy_and_motion": "F 92%"}, {"frequency_cm-1": 348, "symmetry": "A1", "area_percent_of_strongest": 54, "kinetic_energy_and_motion": "F 73%, P 15%"}, {"frequency_cm-1": 350, "symmetry": "A2", "area_percent_of_strongest": 16, "kinetic_energy_and_motion": "F 47%, P 34%, N 19%"}, {"frequency_cm-1": 386, "symmetry": "B2", "area_percent_of_strongest": 1, "kinetic_energy_and_motion": "F 76%"}, {"frequency_cm-1": 390, "symmetry": "A2", "area_percent_of_strongest": "<1", "kinetic_energy_and_motion": "N 50%, F 39%"}, {"frequency_cm-1": 492, "symmetry": "A1", "area_percent_of_strongest": 2, "kinetic_energy_and_motion": "P 43%, F 38%, N 19%"}, {"frequency_cm-1": 494, "symmetry": "B1", "area_percent_of_strongest": 1, "kinetic_energy_and_motion": "N 63%, F 22%, P 15%"}, {"frequency_cm-1": 561, "symmetry": "B2", "area_percent_of_strongest": 4, "kinetic_energy_and_motion": "N 57%, P 25%, F 18%"}, {"frequency_cm-1": 624, "symmetry": "A1", "area_percent_of_strongest": 100, "kinetic_energy_and_motion": "N 50%, F 35%"}, {"frequency_cm-1": 856, "symmetry": "B2", "area_percent_of_strongest": "<1", "kinetic_energy_and_motion": "F 66%, P 30%; stretches P–F"}, {"frequency_cm-1": 898, "symmetry": "A2", "area_percent_of_strongest": 8, "kinetic_energy_and_motion": "F 55%, P 45%; stretches P–F"}, {"frequency_cm-1": 901, "symmetry": "B1", "area_percent_of_strongest": "<1", "kinetic_energy_and_motion": "F 56%, P 44%; stretches P–F"}, {"frequency_cm-1": 962, "symmetry": "B2", "area_percent_of_strongest": 2, "kinetic_energy_and_motion": "P 78%, N 20%; stretches P–N"}, {"frequency_cm-1": 963, "symmetry": "A1", "area_percent_of_strongest": 6, "kinetic_energy_and_motion": "P 53%, F 44%; stretches P–F"}, {"frequency_cm-1": 1303, "symmetry": "A1", "area_percent_of_strongest": "<1", "kinetic_energy_and_motion": "N 79%, P 21%; stretches P–N"}, {"frequency_cm-1": 1370, "symmetry": "B2", "area_percent_of_strongest": "<1", "kinetic_energy_and_motion": "N 89%; stretches P–N"}], "optical_modes_by_where_symmetry_allows_them": {"Raman": "5A2", "Raman and infrared": "6A1 + 4B1 + 6B2"}, "mean_electronic_permittivity": 2.29}, "structure": {"cell": {"a": 8.373, "b": 5.143, "c": 4.907}, "sites": [["P", "4a", 0, 0.144, 0], ["N", "4a", 0, 0.0999, 0.3135], ["F", "8b", 0.1399, 0.3279, 0.9304]], "relaxed_in": "r²SCAN+rVV10", "starting_structure": "a calculated one from the Materials Project"}, "ground_state": {"method": "r²SCAN+rVV10", "program": "dft", "energy_above_hull_meV_per_atom": 0, "magnetic_order": "none"}, "notes_on_the_results": {"notes": ["Polar modes are given at their transverse frequencies, with only the Raman area that is scattered within about 15 cm⁻¹ of those. Their longitudinal and oblique waves scatter at other frequencies, up to 1482 cm⁻¹, and are left out of the lines, the total and the shares."]}, "run_times": {"this_property": ["r²SCAN+rVV10 finite-difference Γ-point phonons with their ground state (8 atoms, 96 k-points): 18 s on 16 vCPUs (AMD EPYC).", "r²SCAN DFPT permittivity and Born charges with their ground state (8 atoms, 96 k-points, further k-points of its own for the field's response): 9 s on 4 vCPUs (AMD EPYC).", "r²SCAN DFPT Raman tensors and χ⁽²⁾ with their ground state (8 atoms, 4×4×4 k-mesh, 4×4×4 k-mesh for the density and further k-points of its own for the field's response): 13 s on 16 vCPUs (AMD EPYC).", "Together these used 8.9 vCPU-minutes."]}}